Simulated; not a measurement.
{"formula": "FePd12Bi3", "space_group": "P4/mmm", "property": "magnetocrystalline anisotropy and orbital moments", "method": {"name": "r²SCAN with spin–orbit coupling, in the projected form, by second variation, summed by tetrahedra", "program": "dft", "known_error": "On 20 ferromagnetic metals in our tests, given their measured structures and orders, it had the measured easy direction for 16 and the anisotropy constant within a factor of two for 10, but another order can reverse its sign. r²SCAN has no unique form for spins that can tilt. On 60 random magnets with small cells, in the DFT code but with smearing, older PAW data and coarser k-meshes, the spin–orbit part in its multicollinear form, which we trust less, differed from the projected form's by a median of 21%, and had the other sign for 6. In the projected form, second variation came within 10% of self-consistent runs for 56 of the 58 of those that had both."}, "notes": ["These values belong to the calculated collinear order, which may well not be the real one, and another order would have others.", "With so heavy an element, second variation can be a third off a self-consistent result.", "The anisotropy is for 0 K, and includes the dipolar energy. We haven't tested the orbital moments against measurements.", "An element's sites are numbered as they come in the structure.", "The remaining notes are on the crystal's structure and ground state.", "r²SCAN puts the magnetic metals Cr, Fe and Co too low in energy beside many of their compounds, so one that has been made can seem unstable, most of all where that element is among its competing phases.", "r²SCAN can give a metal moments that are too large, or that the real one lacks, and can choose the wrong order."], "caution": "Some of these results are doubtful; see the notes after them.", "structure": {"cell": {"a": 4.053, "c": 16.096}, "sites": [["Fe", "1a", 0, 0, 0], ["Pd", "1c", 0.5, 0.5, 0], ["Pd", "1d", 0.5, 0.5, 0.5], ["Pd", "2h", 0.5, 0.5, 0.2462], ["Pd", "4i", 0, 0.5, 0.112], ["Pd", "4i", 0, 0.5, 0.3717], ["Bi", "1b", 0, 0, 0.5], ["Bi", "2g", 0, 0, 0.2372]], "relaxed_in": "r²SCAN", "starting_structure": "a calculated one from the Alexandria database"}, "values": {"anisotropy_constant_MJ_per_m3": 0.12, "anisotropy_energy_meV_per_magnetic_atom": 0.19, "easy_axis": "c", "direction_is_clear_of_the_k_point_error": false, "spin_magnetisation_T": 0.18, "orbital_moments_μB": {"spins along c": {"Fe": 0.036, "Pd1": 0.02, "Pd2": 0.003, "Pd4": 0.022, "Pd5": 0.001}, "spins along a": {"Fe": 0.062, "Pd1": 0.026, "Pd2": 0.003, "Pd4": 0.019, "Pd5": 0.002}}}, "ground_state": {"method": "r²SCAN", "program": "dft", "energy_above_hull_meV_per_atom": 16, "magnetic_order": "ferromagnetic", "kind_of_order_is_decided_in_this_method": false}, "notes_on_the_results": {"notes": ["Spin–orbit coupling is added to the collinear state by second variation. In r²SCAN the spin moments within atomic spheres are Fe 3.60, Pd1 0.20, Pd4 0.14 μB.", "The easy axis comes out as c. Spins at right angles to it, along a, cost 0.194 meV per magnetic atom more, so K = 0.117 MJ/m³, to within about 0.163 from the k-points and how they are summed. K is too near its error, so which direction is easier isn't settled.", "In meV per magnetic atom, the energy along a less that along c is made of −0.278 from spin–orbit coupling in second variation with smearing, +0.540 from removing the smearing and −0.068 from the dipolar fields between the atoms (without a sample's shape). Half the change in each element's spin–orbit energy is Fe −0.448, Pd +0.232, Bi +0.016. That splits what two elements cause together equally between them, and would add up to the first part if second order were exact. The shares leave out what removing the smearing adds, so they are at best a rough guide to which element causes the anisotropy.", "Orbital moments are means over a site's atoms, projected on orthogonalised (Löwdin) atomic orbitals, in second variation, and positive where parallel to the atom's spin.", "The anisotropy field 2|K|/M would be 1.61 T and the hardness 2.10, but no field, magnetic hardness or energy product is given as a value, since K's sign isn't settled.", "The dipolar part is summed over the spin density of the run without spin–orbit coupling. It leaves out each atom's field on itself, taking an atom to be all the points that lie nearest to it.", "In its projected form, r²SCAN sees the spin density only along the direction that is being tested, so a tilt of the spins away from that direction has no exchange field.", "The finest k-mesh has 6,561 points. The directions' energies are summed on it by tetrahedra, which have no smearing but converge more slowly with the k-mesh. The density, the spin and orbital moments and the elements' shares have a Gaussian smearing of 0.1 eV. The PAW data and the cutoff, of 561 eV, are the defaults of the DFT code.", "The remaining notes are on the crystal's structure and ground state.", "The magnetic order is undecided, since the lowest states are too close to rank with confidence."]}, "run_times": {"this_property": ["r²SCAN single point (16 atoms, 243 k-points, spin-polarised): 29 s on 8 vCPUs (Intel Xeon).", "NumPy and SciPy, dipolar sum over the spin density: 7 s on 8 vCPUs (Intel Xeon).", "r²SCAN single point with force-theorem magnetic anisotropy, continued from the converged state, 2 runs (16 atoms, 243 k-points, spin-polarised): 5.0 min (1,944-point k-mesh for the non-self-consistent bands) and 10 min (6,561-point k-mesh for the non-self-consistent bands) on 8 vCPUs (Intel Xeon).", "Together these used 2.1 vCPU-hours."]}}